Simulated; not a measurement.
{"series": "dissociative adsorption, as the site changes (reaction: SiH₄(g) → SiH₃* + H*; crystal: GaAs; face: (001)-β2(2×4); cover of the other sites: none)", "what_changes": "the site", "about": "These values are gathered from the members' own records, and the series may have further members that aren't given here. A pair of members is compared in the methods that have both. The methods disagree on it if two put it in opposite orders, each by more than any stated margin, and it's otherwise too close to tell if one is within that margin. Signs are counted likewise. A percentage is null where the mean size is within the margin. Agreement between methods doesn't show that they're right.", "quantities": [{"quantity": "the barrier from the lowest earlier minimum on the surface to the saddle, in eV", "methods_and_checks": ["Plane-wave PAW DFT on slabs in the DFT code, with no zero-point terms. A learned potential proposed the structures, r²SCAN+rVV10 converged them, and any other method is a single point on those. This sort of step missed our check against measurements. Against 3 measured activation energies of hydrides' and HCl's sticking on Si(001) and Ge(001), with zero-point terms added and the lowest of our mechanisms for each, r²SCAN+rVV10 was off by 0.33 eV on average (98% of their mean size), and too low in each. On the same structures the error was 0.26 eV (77%) in HSE06-D3(BJ), 0.21 eV (62%) in rev-vdW-DF2, 0.19 eV (57%) in RPBE. An apparent activation energy of sticking is only a rough measure of the saddle's energy from the gas. RPBE has no dispersion term, so can put a state that dispersion binds, as it does a large adsorbed molecule, far too high. The methods' agreement is therefore also counted without it."], "members": [{"member": "at a threefold atom at the trench's edge and the dimer atom that it bears (bare Ga and bare As)", "r²SCAN+rVV10": 1.04, "HSE06-D3(BJ)": 1.06, "rev-vdW-DF2": 1.12, "RPBE": 1.06, "ωB97M-V": 1.24}, {"member": "at the two atoms of one dimer (bare As and bare As)", "note": "Its own record lists a doubt. ", "r²SCAN+rVV10": 2.11, "HSE06-D3(BJ)": 2.12, "rev-vdW-DF2": 1.92, "RPBE": 1.85, "ωB97M-V": 2.54}], "agreement": {"margin": 0.03, "all methods but RPBE": {"on_each_member's_sign": {"agree": 2, "disagree": 0}, "on_each_pair's_order": {"agree": 1, "disagree": 0}}, "all methods": {"on_each_member's_sign": {"agree": 2, "disagree": 0}, "on_each_pair's_order": {"agree": 1, "disagree": 0}}, "HSE06-D3(BJ) against r²SCAN+rVV10": {"on_each_member's_sign": {"agree": 2, "disagree": 0}, "on_each_pair's_order": {"agree": 1, "disagree": 0}, "mean_difference": 0.015, "mean_absolute_difference_as_percent_of_the_mean_size": 1.0, "mean_absolute_difference_in_changes_between_members_as_percent_of_their_mean_size": 0.9}, "rev-vdW-DF2 against r²SCAN+rVV10": {"on_each_member's_sign": {"agree": 2, "disagree": 0}, "on_each_pair's_order": {"agree": 1, "disagree": 0}, "mean_difference": -0.055, "mean_absolute_difference_as_percent_of_the_mean_size": 8.6, "mean_absolute_difference_in_changes_between_members_as_percent_of_their_mean_size": 25.2}, "ωB97M-V against r²SCAN+rVV10": {"on_each_member's_sign": {"agree": 2, "disagree": 0}, "on_each_pair's_order": {"agree": 1, "disagree": 0}, "mean_difference": 0.315, "mean_absolute_difference_as_percent_of_the_mean_size": 20.0, "mean_absolute_difference_in_changes_between_members_as_percent_of_their_mean_size": 21.5}, "RPBE against r²SCAN+rVV10": {"on_each_member's_sign": {"agree": 2, "disagree": 0}, "on_each_pair's_order": {"agree": 1, "disagree": 0}, "mean_difference": -0.12, "mean_absolute_difference_as_percent_of_the_mean_size": 8.9, "mean_absolute_difference_in_changes_between_members_as_percent_of_their_mean_size": 26.2}}}, {"quantity": "the largest rise on the whole way from the reactants to the products, any desorption included, in eV", "methods_and_checks": ["Plane-wave PAW DFT on slabs in the DFT code, with no zero-point terms. A learned potential proposed the structures, r²SCAN+rVV10 converged them, and any other method is a single point on those. This sort of step missed our check against measurements. Against 3 measured activation energies of hydrides' and HCl's sticking on Si(001) and Ge(001), with zero-point terms added and the lowest of our mechanisms for each, r²SCAN+rVV10 was off by 0.33 eV on average (98% of their mean size), and too low in each. On the same structures the error was 0.26 eV (77%) in HSE06-D3(BJ), 0.21 eV (62%) in rev-vdW-DF2, 0.19 eV (57%) in RPBE. An apparent activation energy of sticking is only a rough measure of the saddle's energy from the gas. RPBE has no dispersion term, so can put a state that dispersion binds, as it does a large adsorbed molecule, far too high. The methods' agreement is therefore also counted without it."], "members": [{"member": "at a threefold atom at the trench's edge and the dimer atom that it bears (bare Ga and bare As)", "r²SCAN+rVV10": 1.04, "HSE06-D3(BJ)": 1.06, "rev-vdW-DF2": 1.12, "RPBE": 1.18, "ωB97M-V": 1.24}, {"member": "at the two atoms of one dimer (bare As and bare As)", "note": "Its own record lists a doubt. ", "r²SCAN+rVV10": 2.11, "HSE06-D3(BJ)": 2.12, "rev-vdW-DF2": 1.92, "RPBE": 2.01, "ωB97M-V": 2.54}], "agreement": {"margin": 0.03, "all methods but RPBE": {"on_each_member's_sign": {"agree": 2, "disagree": 0}, "on_each_pair's_order": {"agree": 1, "disagree": 0}}, "all methods": {"on_each_member's_sign": {"agree": 2, "disagree": 0}, "on_each_pair's_order": {"agree": 1, "disagree": 0}}, "HSE06-D3(BJ) against r²SCAN+rVV10": {"on_each_member's_sign": {"agree": 2, "disagree": 0}, "on_each_pair's_order": {"agree": 1, "disagree": 0}, "mean_difference": 0.015, "mean_absolute_difference_as_percent_of_the_mean_size": 1.0, "mean_absolute_difference_in_changes_between_members_as_percent_of_their_mean_size": 0.9}, "rev-vdW-DF2 against r²SCAN+rVV10": {"on_each_member's_sign": {"agree": 2, "disagree": 0}, "on_each_pair's_order": {"agree": 1, "disagree": 0}, "mean_difference": -0.055, "mean_absolute_difference_as_percent_of_the_mean_size": 8.6, "mean_absolute_difference_in_changes_between_members_as_percent_of_their_mean_size": 25.2}, "ωB97M-V against r²SCAN+rVV10": {"on_each_member's_sign": {"agree": 2, "disagree": 0}, "on_each_pair's_order": {"agree": 1, "disagree": 0}, "mean_difference": 0.315, "mean_absolute_difference_as_percent_of_the_mean_size": 20.0, "mean_absolute_difference_in_changes_between_members_as_percent_of_their_mean_size": 21.5}, "RPBE against r²SCAN+rVV10": {"on_each_member's_sign": {"agree": 2, "disagree": 0}, "on_each_pair's_order": {"agree": 1, "disagree": 0}, "mean_difference": 0.02, "mean_absolute_difference_as_percent_of_the_mean_size": 7.6, "mean_absolute_difference_in_changes_between_members_as_percent_of_their_mean_size": 22.4}}}, {"quantity": "the saddle's energy from the gas, in eV", "methods_and_checks": ["Plane-wave PAW DFT on slabs in the DFT code, with no zero-point terms. A learned potential proposed the structures, r²SCAN+rVV10 converged them, and any other method is a single point on those. This sort of step missed our check against measurements. Against 3 measured activation energies of hydrides' and HCl's sticking on Si(001) and Ge(001), with zero-point terms added and the lowest of our mechanisms for each, r²SCAN+rVV10 was off by 0.33 eV on average (98% of their mean size), and too low in each. On the same structures the error was 0.26 eV (77%) in HSE06-D3(BJ), 0.21 eV (62%) in rev-vdW-DF2, 0.19 eV (57%) in RPBE. An apparent activation energy of sticking is only a rough measure of the saddle's energy from the gas. RPBE has no dispersion term, so can put a state that dispersion binds, as it does a large adsorbed molecule, far too high. The methods' agreement is therefore also counted without it."], "members": [{"member": "at a threefold atom at the trench's edge and the dimer atom that it bears (bare Ga and bare As)", "r²SCAN+rVV10": 0.69, "HSE06-D3(BJ)": 0.6, "rev-vdW-DF2": 0.83, "RPBE": 1.18, "ωB97M-V": 0.85}, {"member": "at the two atoms of one dimer (bare As and bare As)", "note": "Its own record lists a doubt. ", "r²SCAN+rVV10": 1.76, "HSE06-D3(BJ)": 1.65, "rev-vdW-DF2": 1.64, "RPBE": 2.01, "ωB97M-V": 2.13}], "agreement": {"margin": 0.03, "all methods but RPBE": {"on_each_member's_sign": {"agree": 2, "disagree": 0}, "on_each_pair's_order": {"agree": 1, "disagree": 0}}, "all methods": {"on_each_member's_sign": {"agree": 2, "disagree": 0}, "on_each_pair's_order": {"agree": 1, "disagree": 0}}, "HSE06-D3(BJ) against r²SCAN+rVV10": {"on_each_member's_sign": {"agree": 2, "disagree": 0}, "on_each_pair's_order": {"agree": 1, "disagree": 0}, "mean_difference": -0.1, "mean_absolute_difference_as_percent_of_the_mean_size": 8.2, "mean_absolute_difference_in_changes_between_members_as_percent_of_their_mean_size": 1.9}, "rev-vdW-DF2 against r²SCAN+rVV10": {"on_each_member's_sign": {"agree": 2, "disagree": 0}, "on_each_pair's_order": {"agree": 1, "disagree": 0}, "mean_difference": 0.01, "mean_absolute_difference_as_percent_of_the_mean_size": 10.6, "mean_absolute_difference_in_changes_between_members_as_percent_of_their_mean_size": 24.3}, "ωB97M-V against r²SCAN+rVV10": {"on_each_member's_sign": {"agree": 2, "disagree": 0}, "on_each_pair's_order": {"agree": 1, "disagree": 0}, "mean_difference": 0.265, "mean_absolute_difference_as_percent_of_the_mean_size": 21.6, "mean_absolute_difference_in_changes_between_members_as_percent_of_their_mean_size": 19.6}, "RPBE against r²SCAN+rVV10": {"on_each_member's_sign": {"agree": 2, "disagree": 0}, "on_each_pair's_order": {"agree": 1, "disagree": 0}, "mean_difference": 0.37, "mean_absolute_difference_as_percent_of_the_mean_size": 30.2, "mean_absolute_difference_in_changes_between_members_as_percent_of_their_mean_size": 22.4}}}, {"quantity": "the adsorption energy, in eV", "methods_and_checks": ["Plane-wave PAW DFT on slabs in the DFT code, with no zero-point terms. A learned potential proposed the structures, r²SCAN+rVV10 converged them, and any other method is a single point on those. This sort of step missed our check against measurements. Against 3 measured activation energies of hydrides' and HCl's sticking on Si(001) and Ge(001), with zero-point terms added and the lowest of our mechanisms for each, r²SCAN+rVV10 was off by 0.33 eV on average (98% of their mean size), and too low in each. On the same structures the error was 0.26 eV (77%) in HSE06-D3(BJ), 0.21 eV (62%) in rev-vdW-DF2, 0.19 eV (57%) in RPBE. An apparent activation energy of sticking is only a rough measure of the saddle's energy from the gas. RPBE has no dispersion term, so can put a state that dispersion binds, as it does a large adsorbed molecule, far too high. The methods' agreement is therefore also counted without it."], "members": [{"member": "at a threefold atom at the trench's edge and the dimer atom that it bears (bare Ga and bare As)", "r²SCAN+rVV10": -0.34, "HSE06-D3(BJ)": -0.47, "rev-vdW-DF2": -0.29, "RPBE": 0.12, "ωB97M-V": -0.39}, {"member": "at the two atoms of one dimer (bare As and bare As)", "note": "Its own record lists a doubt. ", "r²SCAN+rVV10": -0.35, "HSE06-D3(BJ)": -0.47, "rev-vdW-DF2": -0.28, "RPBE": 0.16, "ωB97M-V": -0.4}], "agreement": {"margin": 0.03, "all methods but RPBE": {"on_each_member's_sign": {"agree": 2, "disagree": 0}, "on_each_pair's_order": {"agree": 0, "disagree": 0, "too_close_to_tell": 1}}, "all methods": {"on_each_member's_sign": {"agree": 0, "disagree": 2}, "on_each_pair's_order": {"agree": 0, "disagree": 0, "too_close_to_tell": 1}}, "HSE06-D3(BJ) against r²SCAN+rVV10": {"on_each_member's_sign": {"agree": 2, "disagree": 0}, "on_each_pair's_order": {"agree": 0, "disagree": 0, "too_close_to_tell": 1}, "mean_difference": -0.125, "mean_absolute_difference_as_percent_of_the_mean_size": 36.2, "mean_absolute_difference_in_changes_between_members_as_percent_of_their_mean_size": null}, "rev-vdW-DF2 against r²SCAN+rVV10": {"on_each_member's_sign": {"agree": 2, "disagree": 0}, "on_each_pair's_order": {"agree": 0, "disagree": 0, "too_close_to_tell": 1}, "mean_difference": 0.06, "mean_absolute_difference_as_percent_of_the_mean_size": 17.4, "mean_absolute_difference_in_changes_between_members_as_percent_of_their_mean_size": null}, "ωB97M-V against r²SCAN+rVV10": {"on_each_member's_sign": {"agree": 2, "disagree": 0}, "on_each_pair's_order": {"agree": 0, "disagree": 0, "too_close_to_tell": 1}, "mean_difference": -0.05, "mean_absolute_difference_as_percent_of_the_mean_size": 14.5, "mean_absolute_difference_in_changes_between_members_as_percent_of_their_mean_size": null}, "RPBE against r²SCAN+rVV10": {"on_each_member's_sign": {"agree": 0, "disagree": 2}, "on_each_pair's_order": {"agree": 0, "disagree": 0, "too_close_to_tell": 1}, "mean_difference": 0.485, "mean_absolute_difference_as_percent_of_the_mean_size": 140.6, "mean_absolute_difference_in_changes_between_members_as_percent_of_their_mean_size": null}}}, {"quantity": "the reaction energy, in eV", "methods_and_checks": ["Plane-wave PAW DFT on slabs in the DFT code, with no zero-point terms. A learned potential proposed the structures, r²SCAN+rVV10 converged them, and any other method is a single point on those. This sort of step missed our check against measurements. Against 3 measured activation energies of hydrides' and HCl's sticking on Si(001) and Ge(001), with zero-point terms added and the lowest of our mechanisms for each, r²SCAN+rVV10 was off by 0.33 eV on average (98% of their mean size), and too low in each. On the same structures the error was 0.26 eV (77%) in HSE06-D3(BJ), 0.21 eV (62%) in rev-vdW-DF2, 0.19 eV (57%) in RPBE. An apparent activation energy of sticking is only a rough measure of the saddle's energy from the gas. RPBE has no dispersion term, so can put a state that dispersion binds, as it does a large adsorbed molecule, far too high. The methods' agreement is therefore also counted without it."], "members": [{"member": "at a threefold atom at the trench's edge and the dimer atom that it bears (bare Ga and bare As)", "r²SCAN+rVV10": -0.7, "HSE06-D3(BJ)": -0.86, "rev-vdW-DF2": -0.48, "RPBE": -0.12, "ωB97M-V": -0.77}, {"member": "at the two atoms of one dimer (bare As and bare As)", "note": "Its own record lists a doubt. ", "r²SCAN+rVV10": -0.45, "HSE06-D3(BJ)": -0.62, "rev-vdW-DF2": -0.26, "RPBE": 0.27, "ωB97M-V": -0.61}], "agreement": {"margin": 0.03, "all methods but RPBE": {"on_each_member's_sign": {"agree": 2, "disagree": 0}, "on_each_pair's_order": {"agree": 1, "disagree": 0}}, "all methods": {"on_each_member's_sign": {"agree": 1, "disagree": 1}, "on_each_pair's_order": {"agree": 1, "disagree": 0}}, "HSE06-D3(BJ) against r²SCAN+rVV10": {"on_each_member's_sign": {"agree": 2, "disagree": 0}, "on_each_pair's_order": {"agree": 1, "disagree": 0}, "mean_difference": -0.165, "mean_absolute_difference_as_percent_of_the_mean_size": 28.7, "mean_absolute_difference_in_changes_between_members_as_percent_of_their_mean_size": 4.0}, "rev-vdW-DF2 against r²SCAN+rVV10": {"on_each_member's_sign": {"agree": 2, "disagree": 0}, "on_each_pair's_order": {"agree": 1, "disagree": 0}, "mean_difference": 0.205, "mean_absolute_difference_as_percent_of_the_mean_size": 35.7, "mean_absolute_difference_in_changes_between_members_as_percent_of_their_mean_size": 12.0}, "ωB97M-V against r²SCAN+rVV10": {"on_each_member's_sign": {"agree": 2, "disagree": 0}, "on_each_pair's_order": {"agree": 1, "disagree": 0}, "mean_difference": -0.115, "mean_absolute_difference_as_percent_of_the_mean_size": 20.0, "mean_absolute_difference_in_changes_between_members_as_percent_of_their_mean_size": 36.0}, "RPBE against r²SCAN+rVV10": {"on_each_member's_sign": {"agree": 1, "disagree": 1}, "on_each_pair's_order": {"agree": 1, "disagree": 0}, "mean_difference": 0.65, "mean_absolute_difference_as_percent_of_the_mean_size": 113.0, "mean_absolute_difference_in_changes_between_members_as_percent_of_their_mean_size": 56.0}}}]}